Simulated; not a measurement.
{"formula": "Mg2HfZrRh4", "space_group": "P4/mmm", "property": "orbital make-up of the electronic states", "method": {"name": "r²SCAN, with Löwdin's projections of the states", "program": "our DFT code", "known_error": "In our tests on 61 crystals, our DFT code and VASP agreed within 0.05 eV on a centre and 1 point on a share nine times in ten, but another choice of orbitals often changes a share by 10 to 60% of itself, and typically moves a centre by 0.1 eV, or by 0.3 for an early metal's d and 0.7 for a metal's p."}, "notes": ["Our DFT code projects the states on free atoms' orbitals, made orthogonal by Löwdin's method, and our own script averages over energy, so counts and shares are approximate.", "A shell's centre is the mean energy of the middle 80% of its filled states, over all its element's atoms, and its marks are the means around their 10% and 90% points. Its count includes its share of the bonds, so a formally empty shell has one too.", "Energies are from the Fermi level, and states are counted down to −12 eV, or −17 for Hf 5d and Zr 4d. A shell may have gaps between its marks, so its centre is a mean and needn't be a level. Weight in a distant band can pull a mark far out, and the centre too.", "Densities of states are of both spins, and are converged to about 5%, except beside narrow peaks and in dips. Those at the Fermi level are averaged over about 0.1 eV, so beside a steep edge they take in its tail.", "The rest of the states lies in shells that aren't named, such as most elements' outer s, or in no orbital, as between the atoms. Most metals' empty p shells aren't projected on, so their neighbours' counts and shares take in part of that weight.", "These states are calculated without spin–orbit coupling, which would split Hf 5d."], "values": {"filled_shells": {"Hf 5d": {"electrons_per_atom": 2.9, "centre_eV": -3.19, "lower_mark_eV": -4.9, "upper_mark_eV": -0.8}, "Zr 4d": {"electrons_per_atom": 3.0, "centre_eV": -3.12, "lower_mark_eV": -4.8, "upper_mark_eV": -0.8}, "Rh 4d": {"electrons_per_atom": 8.5, "centre_eV": -3.01, "lower_mark_eV": -4.4, "upper_mark_eV": -1.7}}, "states_at_the_fermi_level_per_eV_per_atom": 0.22, "mean_states_per_eV_per_atom_in_ranges_from_the_fermi_level": {"−1.5 to 0 eV": 0.37, "−0.3 to 0 eV": 0.15, "0 to 0.3 eV": 0.3, "0 to 1.5 eV": 0.59}, "shares_at_the_fermi_level_percent": {"Rh 4d": 34, "Zr 4d": 21, "Hf 5d": 18, "the rest": 27}, "states_at_the_fermi_level_per_eV_per_atom_of_its_element": {"Hf 5d": 0.31, "Zr 4d": 0.37, "Rh 4d": 0.15}}, "structure": {"cell": {"a": 4.485, "c": 6.354}, "sites": [["Mg", "1a", 0, 0, 0], ["Mg", "1d", 0.5, 0.5, 0.5], ["Hf", "1b", 0, 0, 0.5], ["Zr", "1c", 0.5, 0.5, 0], ["Rh", "4i", 0, 0.5, 0.2521]], "relaxed_in": "r²SCAN", "starting_structure": "a calculated one from the Open Quantum Materials Database"}, "ground_state": {"method": "r²SCAN", "program": "our DFT code", "energy_above_hull_meV_per_atom": 1, "magnetic_order": "none"}, "notes_on_the_results": {"notes": ["Within 1.5 eV of the Fermi level the density of states, per eV and atom and averaged over about 0.1 eV, is highest (0.80) at +0.55 eV. Within 1.5 eV of the Fermi level it is lowest (0.14) at −0.15 eV."]}, "run_times": {"this_property": ["Our DFT code, r²SCAN single point with density of states (8 atoms, 384 k-points, 2,475-point k-mesh for the density of states): 15 s on 16 vCPUs (AMD EPYC)."]}}